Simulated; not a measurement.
{"formula": "Y3CoGa5", "space_group": "P-62m", "property": "plasma frequency and Fermi velocity", "method": {"name": "r²SCAN", "program": "The DFT code and BoltzTraP2 26.3.1", "known_error": "In our tests on 28 metals, its plasma frequencies missed the measured ones by 13% in the median and were mostly too high, most of all in the magnets Fe and FeSn, at 1.7 and 2.6 times the measured."}, "notes": ["BoltzTraP2 interpolated the bands from 288 irreducible k-points. The sums over the Fermi surface are at 300 K, without spin–orbit coupling. The plasma frequency is Drude's, unscreened. All electrons are taken to have one mean free path λ, which isn't calculated. Correlations that make electrons heavier are left out.", "The remaining notes are on the crystal's structure and ground state.", "r²SCAN puts the magnetic metals Cr, Fe and Co too low in energy beside many of their compounds, so one that has been made can seem unstable, most of all where that element is among its competing phases."], "values": {"plasma_frequency_eV": 2.95, "rms_fermi_velocity_1e5_m_per_s": 4.31, "resistivity_times_mean_free_path_1e-16_ohm_m2": 25.8, "lowest_plasma_frequency_eV": 2.84, "highest_plasma_frequency_eV": 3.01, "resistivity_times_mean_free_path_along_best_axis_1e-16_ohm_m2": 25.4, "resistivity_times_mean_free_path_along_worst_axis_1e-16_ohm_m2": 26.6}, "structure": {"cell": {"a": 6.864, "c": 4.216}, "sites": [["Y", "3f", 0.4002, 0, 0], ["Co", "1a", 0, 0, 0], ["Ga", "2d", "1/3", "2/3", 0.5], ["Ga", "3g", 0.7698, 0, 0.5]], "relaxed_in": "r²SCAN", "starting_structure": "a calculated one from the Open Quantum Materials Database"}, "ground_state": {"method": "r²SCAN", "program": "dft", "energy_above_hull_meV_per_atom": 26, "magnetic_order": "none"}, "notes_on_the_results": {"notes": ["The plasma frequency is 3.01 eV in the ab plane and 2.84 along c, with a root mean square of 2.95. On their own k-mesh, these sums have 0.34 states per eV and atom at the Fermi level.", "The resistivity times λ is 25.4 × 10⁻¹⁶ Ω m² in the ab plane and 26.6 along c, with a harmonic mean of 25.8."]}, "run_times": {"this_property": ["r²SCAN single point with band energies (9 atoms, 360 k-points, bands at 48 k-points): 24 s on 4 vCPUs (AMD EPYC).", "r²SCAN single point with band energies, 4 runs (9 atoms, 360 k-points): from 11 s (bands at 126 k-points) to 28 s (bands at 320 k-points) on 16 vCPUs (AMD EPYC), summing to 79 s.", "BoltzTraP2, band interpolation and Boltzmann transport, 3 runs (9 atoms, 7 bands): from 4 s (126 irreducible k-points) to 7 s (288 irreducible k-points) on 4 vCPUs (Intel Xeon), summing to 16 s.", "Together these used 24 vCPU-minutes."]}}